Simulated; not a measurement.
{"formula": "CaP2O6", "space_group": "Cc", "property": "doping limits", "method": {"name": "r²SCAN supercells of the charged native defects, at one k-point, corrected for their size, and set against HSE06's band edges", "program": "VASP 6.6.1, with our DFT code for the band edges and the permittivity, and pydefect 0.10.1 for the correction", "known_error": "Where two crystals' limits differed by 0.75 eV or more, the one with the lower value had reached the higher measured carrier density in 26 of 26 p-type pairs, mostly against three oxides, and 36 of 47 n-type ones, and in wide gaps the limits can be too hopeful by 0.7 eV or more."}, "notes": ["A limit is the Fermi level at which the first of these native defects costs nothing, and says nothing of whether a dopant dissolves or is shallow.", "The remaining notes are on the crystal's structure and ground state.", "A real form can lie above another if it is made at high pressure or temperature. DFT can also misrank two forms, as r²SCAN puts rutile above anatase, and hcp Co above bcc.", "The gap in r²SCAN is typically 20 to 30% too narrow, by our tests."], "caution": "Some of these results are doubtful; see the notes after them.", "structure": {"cell": {"a": 13.694, "b": 20.015, "c": 6.757, "beta": 94.62}, "sites": [["Ca", "4a", 0, 0.0526, 0], ["Ca", "4a", -0.0005, 0.432, 0.508], ["Ca", "4a", 0.2429, 0.3096, 0.5157], ["Ca", "4a", 0.2569, 0.1919, 0.9923], ["P", "4a", 0.0733, 0.2939, 0.1738], ["P", "4a", 0.0854, 0.1681, 0.6642], ["P", "4a", 0.1696, 0.0703, 0.3736], ["P", "4a", 0.1854, 0.4452, 0.8353], ["P", "4a", 0.3173, 0.445, 0.1964], ["P", "4a", 0.3497, 0.0674, 0.6288], ["P", "4a", 0.4196, 0.1774, 0.3646], ["P", "4a", 0.4368, 0.3131, 0.8367], ["O", "4a", 0.0163, 0.2299, 0.2362], ["O", "4a", 0.0295, 0.3059, 0.951], ["O", "4a", 0.0558, 0.3516, 0.3047], ["O", "4a", 0.0768, 0.146, 0.873], ["O", "4a", 0.1029, 0.0159, 0.2922], ["O", "4a", 0.109, 0.4895, 0.9065], ["O", "4a", 0.1126, 0.1048, 0.5414], ["O", "4a", 0.1565, 0.2236, 0.6451], ["O", "4a", 0.1522, 0.3902, 0.6963], ["O", "4a", 0.1785, 0.2745, 0.1696], ["O", "4a", 0.2069, 0.1196, 0.2351], ["O", "4a", 0.2505, 0.4124, 0.0183], ["O", "4a", 0.2586, 0.0347, 0.502], ["O", "4a", 0.2658, 0.4856, 0.7288], ["O", "4a", 0.3183, 0.1124, 0.7867], ["O", "4a", 0.3172, 0.4007, 0.3732], ["O", "4a", 0.3396, 0.2787, 0.8297], ["O", "4a", 0.3515, 0.2301, 0.4209], ["O", "4a", 0.4037, 0.1073, 0.4674], ["O", "4a", 0.4174, 0.0121, 0.6981], ["O", "4a", 0.4175, 0.4629, 0.1406], ["O", "4a", 0.4217, 0.1623, 0.1483], ["O", "4a", 0.4393, 0.3802, 0.745], ["O", "4a", 0.4789, 0.3134, 0.0656]], "relaxed_in": "r²SCAN", "starting_structure": "a measured one from the Crystallography Open Database"}, "values": {"host_band_gap_eV": 7.69, "p_type_limit_above_valence_band_eV": null, "n_type_limit_below_conduction_band_eV": null, "growth_for_these_limits": "the best for each doping"}, "ground_state": {"method": "r²SCAN", "program": "our DFT code", "energy_above_hull_meV_per_atom": 18, "magnetic_order": "none"}, "notes_on_the_results": {"notes": ["The limits are from vacancies of Ca, P and O; interstitial Ca, P and O; the antisites O on Ca, O on P, Ca on O, P on O and P on Ca. Of the sites of Ca, P and O, only three each were calculated. Net charges are in brackets, with any spin. With its electrons paired, each is taken at its usual charges, or, if it has none, at growing charges of both signs, up to one that is too great for it, and beyond 4 only as far as its ions' full charges lead. Unpaired electrons are tried where one of those states has a level for them. A listed state needn't be the defect's stable one anywhere in the gap, and at a high charge may include carriers that the host traps beside it. The supercell has 144 atoms, and its images lie 13.5 Å apart. There, at one mean-value k-point, away from Γ, VASP relaxed 141 defect structures with PBEsol, and then, with r²SCAN, each defect's best at each charge that it held. A relaxation stops, often at its first step in the second functional, once it is predicted to gain under 4 meV more in the first or 8 meV in the second, and that gain is counted. One that runs out of steps may have up to 50 meV left. The size correction (after Kumagai and Oba) uses a static permittivity of 5.8 to 13.6 by axis.", "Aligned by the mean electrostatic potential, HSE06's valence-band top lies 0.84 eV below r²SCAN's, and its conduction-band bottom 0.35 eV above r²SCAN's, whose gap is 6.50 eV with the supercell's settings. HSE06 can make a gap this wide too narrow, and both limits too hopeful. In our tests the limits were up to 0.7 eV too hopeful in main-group oxides and nitrides, and the gaps fell shortest in salts, while those of titanates and a tantalate were about right. The chemical potentials are bounded by the crystal's competing phases, calculated in our DFT code with r²SCAN at 0 K, and by O₂ at 1000 K and 1 bar, with free energies from CODATA and the NIST-JANAF tables. Any lower form of its own formula is ignored. These energies put the crystal 2 meV per atom above its competing phases of other formulas, which is within the functional's error, so it is taken as level with them, which narrows the chemical potentials' range or fixes them.", "p-type limit: not settled, since the whole cell rearranged around one form of P on Ca (3+), which might pin first. The structures that did settle put it at 1.23 eV or more, counted from the valence-band top into the gap. With the Fermi level at that value, the O vacancy (2+) costs nothing. This is with chemical potentials, counted from the elements at 0 K, of −7.85 eV for Ca, −4.95 eV for P and −1.10 eV for O, in equilibrium with O₂ gas at 1000 K and 1 bar, solid Ca₄P₆O₁₉ from the Materials Project and solid Ca₂P₆O₁₇ from the Materials Project.", "In that growth, with the Fermi level at the valence-band top, the formation energies, in the order in which the donors would pin it, are −2.46 eV for the O vacancy (2+), −1.89 eV for interstitial Ca (2+), −2.36 eV for Ca on O (4+), −1.56 eV for P on Ca (3+), −0.29 eV for P on O (5+), 0.36 eV for Ca on O (3+, spin 1/2), 0.64 eV for P on Ca (2+, spin 1/2), 0.69 eV for Ca on O (2+), 1.70 eV for P on O (4+, spin 1/2), 2.49 eV for P on O (3+), 1.22 eV for the O vacancy (+, spin 1/2), 5.00 eV for P on O (2+, spin 1/2), 6.29 eV for O on Ca (+, spin 1/2), 6.53 eV for P on O (+) and 6.69 eV for O on P (+). For interstitial P (5+), a lower form of Ca on O (4+), a lower form of P on O (3+) and a lower form of P on O (5+) there is only a rough estimate from PBEsol, by which each would pin the Fermi level later. Around the O vacancy (2+), one P atom nearby moves 1.3 Å away from the site, and then has 4 O at 1.46 to 1.66 Å.", "n-type limit: not settled, since a calculation gave no energy for interstitial O (2−), which might pin first. The structures that did settle put it at 2.84 eV or more, counted from the conduction-band bottom into the gap. With the Fermi level at that value, the Ca vacancy (2−) costs nothing. This is with chemical potentials, counted from the elements at 0 K, of −5.87 eV for Ca, 0.00 eV for P and −3.08 eV for O, in equilibrium with elemental P, solid Ca₄P₆O₁₉ from the Materials Project and solid Ca₂P₆O₁₇ from the Materials Project.", "In that growth, with the Fermi level at the conduction-band bottom, the formation energies, in the order in which the acceptors would pin it, are −5.68 eV for the Ca vacancy (2−), −7.67 eV for O on Ca (4−), −4.33 eV for O on Ca (3−, spin 1/2), −1.40 eV for P on O (3−), −0.57 eV for P on O (2−, spin 1/2), −0.22 eV for P on O (−), −0.25 eV for O on Ca (2−), 2.70 eV for O on P (3−), 1.19 eV for the Ca vacancy (−, spin 1/2), 5.13 eV for O on P (2−, spin 1/2), 4.40 eV for O on Ca (−, spin 1/2) and 9.83 eV for O on P (−, spin 1). For the P vacancy (5−), a lower form of O on Ca (4−), O on P (5−), O on P (7−), Ca on O (2−), Ca on O (4−) and a lower form of P on O (3−) there is only a rough estimate from PBEsol, by which each would pin the Fermi level later. Around the Ca vacancy (2−), its 7 nearest O (at first 2.34 to 2.74 Å away) move by 0.1 to 0.4 Å outwards.", "O on Ca (2+), O on P (3+), O on P (2+), P on O (7+) and P on Ca (4+) are left out, since each doesn't hold that charge here, and takes electrons from the valence band or from distant atoms. Whether a defect holds a charge was tested only in PBEsol or r²SCAN, so a state that is left out might be held with the Fermi level between r²SCAN's band edge and HSE06's. One of the runs for each of O on P (+), O on P (3+), O on Ca (4−), O on P (−, spin 1) and O on P (5−) gave no usable energy, so a cheaper form may have been missed. A hole or an electron in a wide orbital that is made of a band's own states is taken to move with that band's edge from r²SCAN to HSE06. The formation energies above include that change, which is 0.84 eV for O on Ca (+, spin 1/2) and 0.84 eV for the Ca vacancy (−, spin 1/2).", "The remaining notes are on the crystal's structure and ground state.", "The crystal lies 18 meV per atom above another structure of this formula, a measured one (COD 4000621) in space group Cc too but with its atoms arranged differently."]}, "run_times": {"this_property": ["Our DFT code, r²SCAN single point (72 atoms, 12 k-points): 14 s on 16 vCPUs (AMD EPYC).", "Our DFT code, HSE06 single point with band energies (72 atoms, 6 k-points, bands at 1 k-point): 6.5 min on 32 vCPUs (AMD EPYC).", "Our DFT code, r²SCAN single point with band energies (72 atoms, 24 k-points, bands at 4 k-points): 42 s on 16 vCPUs (AMD EPYC).", "Our DFT code, r²SCAN DFPT Γ-point phonons, permittivity and Born charges with their ground state (72 atoms, 12 k-points, further k-points of its own for the field's response): 9.6 min on 16 vCPUs (AMD EPYC).", "pydefect, finite-size charge corrections, 160 runs: 2 to 4 s each on 4 vCPUs, summing to 6.2 min.", "Our DFT code, r²SCAN DFPT permittivity and Born charges with their ground state (72 atoms, 12 k-points, further k-points of its own for the field's response): 2.5 min on 16 vCPUs (Intel Xeon).", "Our DFT code, RPA@r²SCAN dielectric matrix at one q-point with its ground state (72 atoms, 2 k-points, 3,850 empty bands, 100 eV screening cutoff): 6.7 min on 16 vCPUs (AMD EPYC).", "Our DFT code, DD-RSH-CAM single point (72 atoms, 6 k-points): 5.2 min on 32 vCPUs (Intel Xeon).", "Our DFT code, DD-RSH-CAM's screened stand-in single point with band energies (72 atoms, 6 k-points, bands at 1 k-point): 12 min on 32 vCPUs (Intel Xeon).", "Its runs, timed or not, include those on the perfect crystal, and any on an element, but not those behind its hull of competing phases."]}}